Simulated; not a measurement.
{"formula": "Ba2AsP", "space_group": "Cm", "property": "Bader charges", "method": {"name": "r²SCAN+rVV10, with Bader's analysis of the density", "program": "our DFT code", "known_error": "In our tests on over 100 crystals, our DFT code's and VASP's mean charges of an element differed by 0.01 e in the median, and by about 0.3 e at most, in perchlorates, where our DFT code's match a calculation with all the electrons."}, "notes": ["A Bader charge is not an oxidation state: in a salt it's usually smaller, and in an alloy it also counts how the atoms share the space.", "Our own script averages the atoms' charges, and gives any maximum of the density on a bond between two like atoms of a non-metal or metalloid to those atoms."], "caution": "The crystal's structure or ground state is in some doubt; see the notes after the results.", "structure": {"cell": {"a": 11.347, "b": 4.523, "c": 5.01, "beta": 98.75}, "sites": [["Ba", "2a", 0, 0, 0], ["Ba", "2a", 0.2546, 0, 0.4571], ["As", "2a", 0.543, 0, 0.5574], ["P", "2a", 0.7149, 0, 0.8945]], "relaxed_in": "r²SCAN+rVV10", "starting_structure": "a calculated one from the Alexandria database"}, "values": {"mean_charges_e": {"Ba": 1.26, "As": -1.2, "P": -1.32}, "mean_basin_volumes_Å3": {"Ba": 28.6, "As": 35.4, "P": 34.5}}, "ground_state": {"method": "r²SCAN+rVV10", "program": "our DFT code", "energy_above_hull_meV_per_atom": 64, "magnetic_order": "none"}, "notes_on_the_results": {"notes": ["The remaining notes are on the crystal's structure and ground state.", "In r²SCAN+rVV10, a gap as narrow as this crystal's is often half the real one, or less."]}, "run_times": {"this_property": ["Our DFT code, r²SCAN+rVV10 single point with Bader charges (4 atoms, 360 k-points): 19 s on 4 vCPUs (AMD EPYC)."]}}